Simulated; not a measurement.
{"formula": "CdBeBr4", "space_group": "P-42c", "property": "refractive index and optical absorption", "method": {"name": "r²SCAN+rVV10 by independent particles, moved to HSE06's gap, without excitons, local fields, phonons or spin–orbit coupling", "program": "dft", "known_error": "In our tests on 54 crystals with direct gaps over 1.2 eV, it missed the refractive index measured below the gap by 3% on average, while Abbe numbers were about a quarter too high, and absorption near the edge was often only half the measured."}, "notes": ["The onsets rest on HSE06's gap, which is too narrow in such halides, and leave out excitons, which lower a real edge and so take back part of that error. In our tests on five, that gap lay from 1.5 eV under the measured edge of absorption to 0.3 above it.", "The remaining notes are on the crystal's structure and ground state.", "The gap of a halide in r²SCAN+rVV10 is typically 25 to 35% too narrow, by our tests."], "caution": "Some of these results are doubtful; see the notes after them.", "structure": {"cell": {"a": 5.807, "c": 10.43}, "sites": [["Cd", "2e", 0, 0, 0], ["Be", "2b", 0.5, 0, 0.25], ["Br", "8n", 0.2392, 0.2914, 0.636]], "relaxed_in": "r²SCAN+rVV10", "starting_structure": "a calculated one, made by putting other elements into a structure from the Materials Project or the Crystallography Open Database and relaxing it with the learned potential PET-OMat"}, "values": {"refractive_index_at_long_wavelengths": 1.85, "electronic_permittivity": 3.43, "refractive_index_at_589_nm": 1.89, "refractive_index_at_589_nm_by_polarisation": {"across c": 1.9, "along c": 1.89}, "birefringence_at_long_wavelengths": 0.01, "birefringence_at_589_nm": 0.009, "abbe_number": 29, "onset_of_direct_absorption_at_1_per_μm_eV": 4.45, "onset_above_band_gap_eV": 0.1, "onset_of_direct_absorption_at_10_per_μm_eV": 5.1, "direct_absorption_at_589_nm_per_μm": 0, "efficiency_of_an_ideal_solar_cell_0.5_μm_thick_by_direct_absorption_percent": 0.0}, "ground_state": {"method": "r²SCAN+rVV10", "program": "dft", "energy_above_hull_meV_per_atom": 40, "magnetic_order": "none"}, "notes_on_the_results": {"notes": ["Every transition is moved up by 0.71 eV, which makes the least direct gap 4.36 eV, as in HSE06. That is also its band gap, to within 0.02 eV.", "The transition across r²SCAN+rVV10's least direct gap, at Γ, is allowed: its Kane energy 2|p|²/m is 2.16 eV, as a mean over polarisations (0.00 across c and 6.5 along c). Another strong transition lies only 0.10 eV higher, and isn't counted.", "Some polarisation reaches 1 per μm at 4.38 eV, and at 4.48 eV all of them do, a spread of 0.10 eV. By axis, it is first reached at 4.48 eV across c and 4.38 eV along c.", "Up to 11 eV, the mean ε₂, smoothed by 0.1 eV, has peaks of 3.5 at 6.0 eV and 6.3 at 8.7 eV.", "Spin–orbit coupling, which is left out, narrows the band gap by 0.06 eV, and may move the onsets by as much."]}, "run_times": {"this_property": ["HSE06 single point with band energies (12 atoms, 18 k-points, bands at 5 k-points): 19 s on 16 vCPUs (Intel Xeon).", "r²SCAN+rVV10 single point with independent-particle optics (12 atoms, 75 k-points, 113 bands, k·p interpolation between the k-points): 40 s on 4 vCPUs (Intel Xeon).", "r²SCAN+rVV10 single point with independent-particle optics (12 atoms, 75 k-points, 1 k-point for the optics, 31 empty bands): 33 s on 4 vCPUs (Intel Xeon).", "Together these used 9.9 vCPU-minutes."]}}